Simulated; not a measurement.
{"formula": "Mg3Sn(CO3)4", "space_group": "R32", "property": "large polarons", "method": {"name": "r²SCAN, by Fröhlich's model and Feynman's solution of it, from the band masses, the Born charges and the vibrations at Γ", "program": "dft", "known_error": "In our tests on six simple semiconductors and halides, the electrons' coupling lay within 20% of the value that follows from measurements in five (listed by Devreese, arXiv:cond-mat/0004497) and was half of it in CuCl (whose measured phonon we took from memory), and holes, edges of d or f bands and compounds of Pb, Bi or Po weren't tested."}, "notes": ["The values leave out spin–orbit coupling.", "The remaining notes are on the crystal's structure and ground state.", "The gap in r²SCAN is typically 20 to 30% too narrow, by our tests.", "With spin–orbit coupling a gap in r²SCAN is usually too narrow, so it needn't be nearer the real one than the gap without."], "caution": "Some of these results are doubtful; see the notes after them.", "values": {"electron_frohlich_coupling": null, "electron_polaron_binding_meV": null, "electron_polaron_mass_m_e": null, "hole_frohlich_coupling": null, "hole_polaron_binding_meV": null, "hole_polaron_mass_m_e": null, "mean_longitudinal_polar_phonon_meV": null}, "structure": {"cell": {"a": 9.58, "c": 7.885}, "sites": [["Mg", "9d", 0.5465, 0, 0], ["Sn", "3a", 0, 0, 0], ["C", "3b", 0, 0, 0.5], ["C", "9e", 0.4536, 0, 0.5], ["O", "9e", 0.5884, 0, 0.5], ["O", "9e", 0.8655, 0, 0.5], ["O", "18f", 0.0113, 0.2122, 0.1902]], "relaxed_in": "r²SCAN", "starting_structure": "a calculated one from the Alexandria database"}, "ground_state": {"method": "r²SCAN", "program": "dft", "energy_above_hull_meV_per_atom": 59, "magnetic_order": "none"}, "notes_on_the_results": {"notes": ["A vibration at Γ is imaginary, at 63i cm⁻¹, so the crystal would distort. That vibration's kinetic energy is 81% O and 11% Sn. The model can't be solved with that vibration. ε∞, which doesn't depend on the vibrations, is 3.09."]}, "run_times": {"this_property": ["r²SCAN DFPT Γ-point phonons, permittivity and Born charges with their ground state (20 atoms, 54 k-points, further k-points of its own for the field's response): 23 s on 16 vCPUs (AMD EPYC).", "r²SCAN single point with band energies, 2 runs (20 atoms, 54 k-points, bands at 71 k-points): 6 to 15 s each on 16 vCPUs.", "r²SCAN single point with band energies, 2 runs (20 atoms, 54 k-points, bands at 1 k-point): 17 to 18 s each on 4 vCPUs (Intel Xeon).", "Together these used 14 vCPU-minutes."]}}